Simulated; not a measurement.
{"step": "ScBr3* → ScBr2* + Br*", "covered_by": "CH3CH(CH2)CH3*, 4 in the cell, or 3.4 a nm²", "abbreviations": {"CH3CH(CH2)CH3": "isobutyl, C4H9"}, "face": "Al₃Sc(111)", "about": "Part of a network of reactions for the thermal atomic layer deposition of Al3Sc on itself. The slab was cut from the crystal at rev-vdW-DF2's lattice (a = 4.094 Å), and is 7.3 Å thick, with its lowest 50% of atoms held and Al and Sc outermost. In rev-vdW-DF2 it had the lowest surface energy of 9 endings of 5 low-index faces that aren't polar, each in its smallest cell, at chemical potentials midway between those of the film's equilibria with its two neighbouring solids. In rev-vdW-DF2's tests of this slab with Cl, CO and an adatom, a finer k-mesh than the energies' moved an energy of adsorption by up to 0.03 eV (2.3%), a wider cell (where the site was the same) by 0.04 eV (2.8%), and more held layers by 0.11 eV (7.6%), where the percentages are of those energies' mean size.", "method": "Plane-wave PAW DFT in our DFT code. rev-vdW-DF2 made the structures and vibrations, from starts that learned potentials proposed, and r²SCAN+rVV10, optB88-vdW and RPBE are single points on those structures. optB88-vdW is close kin to rev-vdW-DF2, so their agreement shows little. RPBE has no dispersion, so it binds large fragments too weakly, to the slab and to each other. A star marks what is adsorbed. Energies are electronic, with no zero-point energy unless they say so. PET-MAD ran with D3 dispersion. The slab is Al48Sc16, with its lowest 32 atoms held, in a cell of 1.16 nm² by 25 Å, with a dipole correction. Its k-mesh is 2×2 shifted for structures and 3×3 shifted for energies, which are extrapolated from a Gaussian smearing of 0.2 eV. Each energy had a search for lower electronic states. rev-vdW-DF2's also tested for a magnet, and the other methods have spin only where it found one. In a bond or a structure the slab's atoms are marked (s) and the layer's (l), and z is from the slab's highest atom under the layer alone. Atoms count as bonded within 1.22 times the sum of their covalent radii plus 0.1 Å, and hollows of different stacking aren't told apart. Wavenumbers are with the slab held still, so by the reduced mass the stretch of a bond to one of its atoms is too low, by up to about half where that atom is much the lighter. The layer is held still too, so the stretch of a heavy atom's bond to one of its light atoms can be several times too low. The layer's copies are spectators, and whatever the equation names is added to them. Every structure has that same count, which stay whole on the slab but are arranged anew, and its energy is taken against the layer alone, as its own search arranged it, which needn't be the lowest way. What is added can squeeze the spectators into the rest of a small cell, which can cost more than on a wide face at this coverage. Only a metal atom that is added, bare or in a complex, may bond to spectators, and not if one of its ligands is their like. Any other bond to one counts as another species, and so as another step. Whether such a layer would form, or last at a process's temperature, isn't tested here. Each reactant and product is at its lowest found, in a cell of its own with the whole layer. But ScBr3* was sought by landing the free molecule, so a lower form may lie behind a barrier. A path may pass through such a form, and the values still count from the given one.", "the_layer_alone_in_rev-vdW-DF2": {"copies_by_their_bonds": {"C to 1 Al and 1 Sc; H to 1 Sc": 4}}, "search": "The learned potential PET-MAD began 18 scans and 40 guesses with the bonds half made, tried tops in 64 further arrangements of the spectators, and refined the lowest. DFT tried 3 of its lowest paths, and a lower one may exist. Moves between sites, of the spectators too, are taken to be faster than the step.", "known_errors": ["Against 15 barriers of small molecules on Ru, Rh, Ir and NiAl, derived from measurements (three are those of functionals that match molecular beams, one of them RPBE), the mean absolute error was 0.41 eV (46% of the mean size) in rev-vdW-DF2, 0.50 (55%) in r²SCAN+rVV10, 0.35 (39%) in optB88-vdW and 0.16 (18%) in RPBE. On average rev-vdW-DF2 put the 7 from the gas 0.56 eV (77%) too low, the 5 splittings on the surface 0.29 eV (31%) too low and the 3 recombinations 0.28 eV (22%) too high. In rev-vdW-DF2, 29 differences between them of over 0.2 eV (0.87 on average) were 58% off, and 86% had the right sign. So rev-vdW-DF2 missed our pass mark (0.2 eV and 25%, with differences under 50% off and 85% right in sign). RPBE met it. Trends between faces are barely tested. No measured case had a halogen, a precursor or a large ligand, or was on Mo or a silicide.", "In all 26 whole reactions that were checked against tabulated enthalpies (of metal halides, carbonyls and RuO₄), all four methods put the way from the gaseous precursor to the film too far uphill, by a mean 1.6 to 1.9 eV a molecule (47% to 57% of the mean size). Their spread doesn't show this error, and how it's shared among the steps is unknown.", "That check is of clean faces. Among spectators only two values were checked, water's binding among O on Ru and CO's barrier to burning among O on Rh (with 0.44 of a layer, against the measured 0.5), and the mean absolute error was 0.18 eV (20% of the mean size) in rev-vdW-DF2, 0.33 (37%) in r²SCAN+rVV10, 0.18 (21%) in optB88-vdW and 0.27 (30%) in RPBE. These are too few for a pass.", "A lower arrangement may exist. A fragment that is no step's reactant has seldom had such a start.", "Of 161 random states and tops on covered faces, a search twice as long from another seed found one lower by over 0.1 eV for 29 (18%), by 1.12 eV at most, and only a higher one for 25. It found one for 1 of the 2 that had none.", "In 14 random cases with no spin in the narrower cells, VASP's r²SCAN+rVV10 gave the saddles' heights over their two ends within 0.008 eV of this program's on average (1.0% of their mean size), and 0.04 eV at worst."], "outcome": "The top is a saddle that was converged on DFT's forces, with a negative curvature along its mode. DFT relaxations from its two sides gave the structures before and after it. Those could stop at 0.05 eV/Å, so either may be a shelf and no true minimum.", "top_above_the_reactants_eV": {"covered": {"rev-vdW-DF2": 0.58, "r²SCAN+rVV10": 0.6, "optB88-vdW": 0.6, "RPBE": 0.61, "range": "0.03 eV, 5% of their mean size (0.02 eV without RPBE)"}, "clean": {"r²SCAN+rVV10": 0.87, "optB88-vdW": 0.81, "RPBE": 0.76}}, "top_above_the_free_molecule_eV": {"covered": {"rev-vdW-DF2": -0.83, "r²SCAN+rVV10": -1.05, "optB88-vdW": -0.97, "RPBE": 1.6, "range": "2.65 eV, 238% of their mean size (0.22 eV without RPBE)", "signs": "differ, but only by RPBE's"}, "clean": {"r²SCAN+rVV10": -2.49, "optB88-vdW": -2.48, "RPBE": -1.22}}, "rise_of_the_top_from_the_clean_face_eV": {"r²SCAN+rVV10": 1.44, "optB88-vdW": 1.51, "RPBE": 2.82, "signs": "agree"}, "rates": {"about": "By transition-state theory, at kT/h over the highest in free energy of the top and the two sides, with no tunnelling, diffusion or count of equivalent paths. Where two fragments meet, a constant is per site, and is to be multiplied by both coverages. The adsorbate's atoms vibrate harmonically on a rigid slab, with imaginary modes and those under 50 cm⁻¹ raised to that, which understates the entropy of what is loosely bound. They leave out the layer's own vibrations and the entropy of its arrangements. The products apart have no energy here, so no rise to them is counted.", "°C": [200, 300, 400], "forward": {"rev-vdW-DF2_zero_point_change_to_the_top_eV": -0.01, "rev-vdW-DF2_prefactor_over_the_top_at_300_°C_per_s": "2.0e+12", "log10_rate_constant_per_s": {"rev-vdW-DF2": [6.2, 7.2, 8.0], "r²SCAN+rVV10": [6.0, 7.1, 7.9], "optB88-vdW": [5.9, 7.1, 7.8], "RPBE": [5.9, 7.0, 7.8], "range": [0.3, 0.2, 0.2], "range_without_RPBE": [0.3, 0.1, 0.2]}}, "from_the_gas": {"about": "Of an ideal gas that is trapped at every collision, and then either leaves or takes this step, on 15 sites a nm². It assumes a free way to where the path begins, which may be a ready hole in the layer, so the real chance may be orders of magnitude lower.", "collisions_per_site_and_s_at_10_Pa": [4800.0, 4300.0, 4000.0], "log10_chance_per_collision_if_the_way_in_is_free": {"rev-vdW-DF2": [0.0, -0.1, -0.3], "r²SCAN+rVV10": [0.0, 0.0, 0.0], "optB88-vdW": [0.0, 0.0, 0.0], "RPBE": [-23.7, -20.6, -18.3], "range": [23.7, 20.6, 18.3], "range_without_RPBE": [0.0, 0.1, 0.3]}}}, "in_rev-vdW-DF2": {"apart": {"ScBr3*": "Sc to 3 Al; Br to 1 Sc (×2)"}, "along_the_path": {"before": {"eV_against_the_top_on_the_structures_mesh": -0.29, "parting_Sc1–Br4_Å": 2.69, "bonded": "Sc to 3 Al and 1 Sc; Br to 1 Sc (×2)"}, "top": {"eV_against_the_top_on_the_structures_mesh": 0.0, "parting_Sc1–Br4_Å": 3.8, "bonded": "Sc to 3 Al; Br to 1 Sc (×2); Sc to a spectator's H"}, "after": {"eV_against_the_top_on_the_structures_mesh": -0.12, "parting_Sc1–Br4_Å": 5.34, "bonded": "Sc to 3 Al and 1 Sc; Br to 1 Sc; Br to 2 Al and 1 Sc; Sc to a spectator's H"}}, "at_the_top": {"bonds_to_the_slab_Å": {"Sc1–Al(s)": [2.81, 2.93, 2.97], "Br3–Sc(s)": [2.71], "Br4–Sc(s)": [2.52]}, "own_bonds_Å": {"Sc1–Br2": 2.47, "Sc1–Br3": 2.6}, "bader_charge_e": -0.38, "bader_charges_e": {"Sc1": 1.52, "Br2": -0.63, "Br3": -0.66, "Br4": -0.62}, "work_function_eV": {"the_layer_alone": 3.69, "with_it": 4.28}, "wavenumbers_cm-1": "32 36 72 79 80 97 106 116 129 165 229 320", "to_the_nearest_spectators_Å": ["Sc1–H(l) 2.23", "Br4–H(l) 2.62", "Sc1–H(l) 2.82"], "structure_Å": "Sc1 0.00 0.00 2.02; Br2 -0.93 -1.04 4.06; Br3 2.40 0.90 2.47; Br4 -3.42 1.63 2.27; Al(s) -0.18 1.45 -0.39; Al(s) 1.19 -1.06 -0.45; Al(s) -1.60 -1.13 -0.21; Sc(s) 2.68 1.33 -0.19; Sc(s) -3.02 1.40 -0.21; H(l) -0.71 2.08 2.37; H(l) -5.43 -0.02 2.57; H(l) 2.03 -1.96 1.94"}}, "notes": ["In RPBE the reactant lies above the free molecule at this structure, so barriers and rates from that state mean little there."], "doubts": ["The barrier to getting through the layer from the gas has no estimate here, and may be what limits this step.", "Some of these results are doubtful; see the notes after them."], "notes_on_the_results": {"doubts": ["On a rigid slab the saddle has no imaginary mode, so its lowest one is left out of the rates."]}, "run_times": ["a search for a fragment's layers with the learned potential PET-MAD (168 atoms): 5,638 s on 16 vCPUs (Intel Xeon).", "anneals by molecular dynamics, and relaxations with a learned potential, and not DFT (116 atoms): 102 s on one shared H100.", "relaxations with a learned potential, and not DFT (116 atoms): 1 s on one shared H100.", "rev-vdW-DF2 relaxation of a slab in our DFT code, 5 runs (116 atoms): 94 to 279 s each on 16 vCPUs (AMD EPYC, Intel Xeon).", "rev-vdW-DF2 single point on a slab in our DFT code, with a search for lower electronic states, 4 runs (116 to 120 atoms): 14 to 227 s each on 16 vCPUs (AMD EPYC, Intel Xeon).", "a search for a fragment's poses with the learned potential PET-MAD (68 atoms): 714 s on 16 vCPUs (AMD EPYC).", "a search for a step's saddles with the learned potential PET-MAD, 2 runs (68 to 120 atoms): 444 to 2,657 s each on 16 vCPUs (AMD EPYC).", "a search for a fragment's poses among spectators with the learned potential PET-MAD (120 atoms): 1,260 s on 16 vCPUs (AMD EPYC).", "rev-vdW-DF2 search for a saddle and its ends in our DFT code, with the learned potential PET-MAD choosing the steps (120 atoms): 1,486 s on 16 vCPUs (Intel Xeon).", "r²SCAN+rVV10 single point on a slab in our DFT code, with a search for lower electronic states, 2 runs (116 to 120 atoms): 71 to 82 s each on 16 vCPUs (AMD EPYC).", "optB88-vdW single point on a slab in our DFT code, with a search for lower electronic states, 2 runs (116 to 120 atoms): 33 to 64 s each on 16 vCPUs (AMD EPYC, Intel Xeon).", "RPBE single point on a slab in our DFT code, with a search for lower electronic states, 2 runs (116 to 120 atoms): 27 to 52 s each on 16 vCPUs (AMD EPYC, Intel Xeon).", "rev-vdW-DF2 force constants of an adsorbate by finite differences in our DFT code (120 atoms): 873 s on 16 vCPUs (Intel Xeon)."]}